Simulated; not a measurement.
{"formula": "Pt2Ge", "space_group": "I4/mmm", "property": "Bader charges", "method": {"name": "r²SCAN, with Bader's analysis of the density", "program": "our DFT code", "known_error": "In our tests on over 100 crystals, our DFT code's and VASP's mean charges of an element differed by 0.01 e in the median, and by about 0.3 e at most, in perchlorates, where our DFT code's match a calculation with all the electrons."}, "notes": ["A Bader charge is not an oxidation state: in a salt it's usually smaller, and in an alloy it also counts how the atoms share the space.", "Our own script averages the atoms' charges, and gives any maximum of the density on a bond between two like atoms of a non-metal or metalloid to those atoms.", "Electrons between the atoms, as in an electride, count as an atom's unless the density has a maximum there.", "The values leave out spin–orbit coupling."], "values": {"mean_charges_e": {"Pt": -0.43, "Ge": 0.86}, "mean_basin_volumes_Å3": {"Pt": 19.4, "Ge": 11.1}}, "structure": {"cell": {"a": 3.971, "c": 6.32}, "sites": [["Pt", "4d", 0, 0.5, 0.25], ["Ge", "2a", 0, 0, 0]], "relaxed_in": "r²SCAN", "starting_structure": "a calculated one from the Alexandria database"}, "ground_state": {"method": "r²SCAN", "program": "our DFT code", "energy_above_hull_meV_per_atom": 0, "magnetic_order": "none"}, "run_times": {"this_property": ["Our DFT code, r²SCAN single point with Bader charges (3 atoms, 17×17×17 k-mesh): 15 s on 4 vCPUs (AMD EPYC)."]}}